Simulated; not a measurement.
{"material": "Si/Si₀.₇₅Ge₀.₂₅ on Si₀.₈₇₅Ge₀.₁₂₅(110)", "family": "junctions of silicon, germanium and tin", "design": {"substrate": "Si0.875Ge0.125", "face": "110", "first": "Si", "second": "Si0.75Ge0.25"}, "junction": "Si/Si₀.₇₅Ge₀.₂₅ on Si₀.₈₇₅Ge₀.₁₂₅(110)", "substrate": "Si0.875Ge0.125", "face": "110", "method": "VASP. Each layer is strained to the substrate's lattice and relaxed in r²SCAN+rVV10. Its band edges are HSE06's, plus the shift that spin–orbit coupling gives the valence edge in r²SCAN. A superlattice of the two, relaxed in r²SCAN, lines them up. An alloy's conduction edge is the centre of its lowest unfolded valley. Its valence edge comes from the centre of its cell's three top levels, split again by the standard three-band formula, with its parents' calculated splitting under this strain and the cell's own strength of spin–orbit coupling.", "check_against_measurements": {"summary": "Against 19 measured junctions on (001), the barrier for holes missed by 0.10 eV on average, which passed narrowly. Most were measured by only one laboratory each, 17 have pure silicon as one side, and only three differ in tin, by up to 10%. The four barriers for electrons all join silicon to alloys with at most 35% germanium, so those in germanium-rich or tin alloys are unchecked, as are junctions of germanium with its tin alloys, the (110) face and the gaps.", "properties": {"barrier for holes": {"bar": "met", "least_change_taken_as_resolved": "0.2 eV"}, "barrier for electrons": {"bar": "missed, with only four measured junctions against the six needed, though those were 0.05 eV off on average", "least_change_taken_as_resolved": "0.2 eV"}}}, "limits": "The atoms are at rest and the interfaces abrupt. Each layer is taken as coherent and uniform, whether or not it could be grown so. This method's gaps are mostly too small, by up to about 0.3 eV in cubic III–V compounds, 0.5 in cubic II–VI ones and 0.9 in ZnO, so it can close a narrow gap that is really open. Against the centre of the top levels in cells of 256 atoms, in r²SCAN without spin–orbit coupling, an alloy's valence edge was mostly within 0.04 eV, but up to 0.12 too low in alloys of very unlike anions, whose highest, partly localised level lay up to 0.18 above it. The small cell also mixes the valleys, so the conduction edge can lie 0.3 eV above the cell's lowest level, and is then uncertain by about 0.1.", "definition": "A barrier is the step in energy that a carrier meets in passing from the first layer into the second, as the mean of the superlattice's two interfaces. For electrons it is the second layer's conduction edge less the first's, and for holes the first layer's valence edge less the second's.", "barriers_eV": {"HSE06": {"electrons": 0.105, "holes": -0.188}, "HSE06 with spin–orbit coupling": {"electrons": 0.105, "holes": -0.217}}, "alignment_as_calculated": "of type II, with electrons in the first layer and holes in the second, whose edges lie 0.87 eV apart, though its smaller barrier is near enough to zero for the method's error to change the type", "first_layer": {"material": "Si", "cell": "four atoms", "unstrained_a_by_Vegards_law_A": 5.432, "mean_strain_in_plane_percent": 0.5, "strain_along_growth_axis_percent": -0.28, "mean_tensile_stress_in_plane_GPa": 1.1, "mean_bond_lengths_A": {"Si–Si": 2.358}, "band_gap_eV": {"HSE06": 1.094, "HSE06 with spin–orbit coupling": 1.089}, "HSE06_valleys_above_conduction_edge_eV": {"Δ": [0.0, 0.0, 0.03], "X": [0.15, 0.15, 0.13], "L": [1.02, 1.02, 1.11, 1.11], "Γ": [2.12]}, "r2SCAN_splitting_of_top_two_valence_bands_eV": 0.057, "structure_before_relaxing": {"cell_A": [[3.86, 0.0, 0.0], [0.0, 5.459, 0.0], [0.0, 0.0, 3.83]], "symbols": ["Si", "Si", "Si", "Si"], "positions_A": [[0.0, 0.0, 0.957], [0.0, 1.365, 2.872], [1.93, 2.73, 2.872], [1.93, 4.094, 0.957]]}, "structure_after_relaxing": {"cell_A": [[3.86, 0.0, 0.0], [0.0, 5.459, 0.0], [0.0, 0.0, 3.83]], "symbols": ["Si", "Si", "Si", "Si"], "positions_A": [[-0.0, -0.002, 0.958], [0.0, 1.367, 2.873], [1.93, 2.727, 2.873], [1.93, 4.097, 0.958]]}}, "second_layer": {"material": "Si0.75Ge0.25", "cell": "one special quasirandom structure of 32 atoms", "unstrained_a_by_Vegards_law_A": 5.486, "mean_strain_in_plane_percent": -0.49, "strain_along_growth_axis_percent": 0.07, "mean_tensile_stress_in_plane_GPa": -0.8, "mean_bond_lengths_A": {"Ge–Ge": 2.422, "Si–Ge": 2.384, "Si–Si": 2.352}, "band_gap_eV": {"HSE06": 1.011, "HSE06 with spin–orbit coupling": 0.977}, "HSE06_valleys_above_conduction_edge_eV": {"Δ": [0.05, 0.05, 0.0], "X": [0.13, 0.17, 0.08], "L": [0.86, 0.88, 0.8, 0.81], "Γ": [2.1]}, "splitting_of_top_two_valence_bands_from_its_parents_under_this_strain_eV": 0.037, "small_cells_own_highest_level_above_the_valence_edge_eV": -0.003, "structure_before_relaxing": {"cell_A": [[7.72, 0.0, 0.0], [0.0, 10.918, 0.0], [0.0, 0.0, 7.781]], "symbols": ["Si", "Si", "Si", "Ge", "Si", "Si", "Si", "Si", "Ge", "Si", "Si", "Si", "Ge", "Si", "Si", "Si", "Si", "Si", "Si", "Si", "Si", "Ge", "Ge", "Si", "Ge", "Si", "Ge", "Si", "Si", "Ge", "Si", "Si"], "positions_A": [[0.0, 0.0, 0.973], [0.0, 1.365, 2.918], [1.93, 2.73, 2.918], [1.93, 4.094, 0.973], [0.0, 0.0, 4.863], [0.0, 1.365, 6.809], [1.93, 2.73, 6.809], [1.93, 4.094, 4.863], [0.0, 5.459, 0.973], [0.0, 6.824, 2.918], [1.93, 8.188, 2.918], [1.93, 9.553, 0.973], [0.0, 5.459, 4.863], [0.0, 6.824, 6.809], [1.93, 8.188, 6.809], [1.93, 9.553, 4.863], [3.86, 0.0, 0.973], [3.86, 1.365, 2.918], [5.79, 2.73, 2.918], [5.79, 4.094, 0.973], [3.86, 0.0, 4.863], [3.86, 1.365, 6.809], [5.79, 2.73, 6.809], [5.79, 4.094, 4.863], [3.86, 5.459, 0.973], [3.86, 6.824, 2.918], [5.79, 8.188, 2.918], [5.79, 9.553, 0.973], [3.86, 5.459, 4.863], [3.86, 6.824, 6.809], [5.79, 8.188, 6.809], [5.79, 9.553, 4.863]]}, "structure_after_relaxing": {"cell_A": [[7.72, 0.0, 0.0], [0.0, 10.918, 0.0], [0.0, 0.0, 7.764]], "symbols": ["Si", "Si", "Si", "Ge", "Si", "Si", "Si", "Si", "Ge", "Si", "Si", "Si", "Ge", "Si", "Si", "Si", "Si", "Si", "Si", "Si", "Si", "Ge", "Ge", "Si", "Ge", "Si", "Ge", "Si", "Si", "Ge", "Si", "Si"], "positions_A": [[0.008, 0.008, 0.974], [-0.003, 1.352, 2.919], [1.929, 2.689, 2.939], [1.922, 4.044, 0.973], [0.003, 0.003, 4.849], [0.023, 1.34, 6.785], [1.91, 2.715, 6.764], [1.945, 4.068, 4.848], [-0.018, 5.489, 0.974], [0.024, 6.851, 2.916], [1.929, 8.199, 2.916], [1.928, 9.551, 0.981], [0.006, 5.468, 4.848], [-0.003, 6.867, 6.789], [1.911, 8.224, 6.79], [1.923, 9.556, 4.843], [3.854, -0.018, 0.994], [3.864, 1.346, 2.915], [5.791, 2.712, 2.915], [5.797, 4.075, 1.002], [3.858, -0.024, 4.829], [3.835, 1.332, 6.79], [5.811, 2.741, 6.789], [5.774, 4.094, 4.82], [3.876, 5.46, 0.996], [3.836, 6.83, 2.939], [5.791, 8.205, 2.919], [5.794, 9.577, 0.955], [3.853, 5.44, 4.828], [3.863, 6.846, 6.764], [5.81, 8.231, 6.787], [5.798, 9.581, 4.87]]}}, "superlattice_before_relaxing": {"cell_A": [[7.72, 0.0, 0.0], [0.0, 10.918, 0.0], [0.0, 0.0, 30.848]], "symbols": ["Si", "Si", "Si", "Si", "Si", "Si", "Si", "Si", "Si", "Si", "Si", "Si", "Si", "Si", "Si", "Si", "Si", "Si", "Si", "Si", "Si", "Si", "Si", "Si", "Si", "Si", "Si", "Si", "Si", "Si", "Si", "Si", "Si", "Si", "Si", "Si", "Si", "Si", "Si", "Si", "Si", "Si", "Si", "Si", "Si", "Si", "Si", "Si", "Si", "Si", "Si", "Si", "Si", "Si", "Si", "Si", "Si", "Si", "Si", "Si", "Si", "Si", "Si", "Si", "Si", "Si", "Si", "Ge", "Si", "Si", "Si", "Si", "Ge", "Si", "Si", "Si", "Ge", "Si", "Si", "Si", "Si", "Si", "Si", "Si", "Si", "Ge", "Ge", "Si", "Ge", "Si", "Ge", "Si", "Si", "Ge", "Si", "Si", "Si", "Si", "Si", "Ge", "Si", "Si", "Si", "Si", "Ge", "Si", "Si", "Si", "Ge", "Si", "Si", "Si", "Si", "Si", "Si", "Si", "Si", "Ge", "Ge", "Si", "Ge", "Si", "Ge", "Si", "Si", "Ge", "Si", "Si"], "positions_A": [[0.0, 10.916, 0.958], [0.0, 1.367, 2.873], [1.93, 2.727, 2.873], [1.93, 4.097, 0.958], [0.0, 10.916, 4.788], [0.0, 1.367, 6.703], [1.93, 2.727, 6.703], [1.93, 4.097, 4.788], [0.0, 10.916, 8.618], [0.0, 1.367, 10.533], [1.93, 2.727, 10.533], [1.93, 4.097, 8.618], [0.0, 10.916, 12.448], [0.0, 1.367, 14.363], [1.93, 2.727, 14.363], [1.93, 4.097, 12.448], [0.0, 5.457, 0.958], [0.0, 6.826, 2.873], [1.93, 8.186, 2.873], [1.93, 9.556, 0.958], [0.0, 5.457, 4.788], [0.0, 6.826, 6.703], [1.93, 8.186, 6.703], [1.93, 9.556, 4.788], [0.0, 5.457, 8.618], [0.0, 6.826, 10.533], [1.93, 8.186, 10.533], [1.93, 9.556, 8.618], [0.0, 5.457, 12.448], [0.0, 6.826, 14.363], [1.93, 8.186, 14.363], [1.93, 9.556, 12.448], [3.86, 10.916, 0.958], [3.86, 1.367, 2.873], [5.79, 2.727, 2.873], [5.79, 4.097, 0.958], [3.86, 10.916, 4.788], [3.86, 1.367, 6.703], [5.79, 2.727, 6.703], [5.79, 4.097, 4.788], [3.86, 10.916, 8.618], [3.86, 1.367, 10.533], [5.79, 2.727, 10.533], [5.79, 4.097, 8.618], [3.86, 10.916, 12.448], [3.86, 1.367, 14.363], [5.79, 2.727, 14.363], [5.79, 4.097, 12.448], [3.86, 5.457, 0.958], [3.86, 6.826, 2.873], [5.79, 8.186, 2.873], [5.79, 9.556, 0.958], [3.86, 5.457, 4.788], [3.86, 6.826, 6.703], [5.79, 8.186, 6.703], [5.79, 9.556, 4.788], [3.86, 5.457, 8.618], [3.86, 6.826, 10.533], [5.79, 8.186, 10.533], [5.79, 9.556, 8.618], [3.86, 5.457, 12.448], [3.86, 6.826, 14.363], [5.79, 8.186, 14.363], [5.79, 9.556, 12.448], [0.008, 0.008, 16.294], [7.717, 1.352, 18.239], [1.929, 2.689, 18.26], [1.922, 4.044, 16.294], [0.003, 0.003, 20.169], [0.023, 1.34, 22.106], [1.91, 2.715, 22.085], [1.945, 4.068, 20.168], [7.702, 5.489, 16.295], [0.024, 6.851, 18.236], [1.929, 8.199, 18.236], [1.928, 9.551, 16.301], [0.006, 5.468, 20.169], [7.718, 6.867, 22.11], [1.911, 8.224, 22.111], [1.923, 9.556, 20.164], [3.854, 10.9, 16.314], [3.864, 1.346, 18.236], [5.791, 2.712, 18.236], [5.797, 4.075, 16.322], [3.858, 10.894, 20.15], [3.835, 1.332, 22.11], [5.811, 2.741, 22.11], [5.774, 4.094, 20.141], [3.876, 5.46, 16.317], [3.836, 6.83, 18.26], [5.791, 8.205, 18.24], [5.794, 9.577, 16.275], [3.853, 5.44, 20.149], [3.863, 6.846, 22.085], [5.81, 8.231, 22.108], [5.798, 9.581, 20.191], [0.008, 0.008, 24.058], [7.717, 1.352, 26.003], [1.929, 2.689, 26.023], [1.922, 4.044, 24.058], [0.003, 0.003, 27.933], [0.023, 1.34, 29.87], [1.91, 2.715, 29.849], [1.945, 4.068, 27.932], [7.702, 5.489, 24.059], [0.024, 6.851, 26.0], [1.929, 8.199, 26.0], [1.928, 9.551, 24.065], [0.006, 5.468, 27.933], [7.718, 6.867, 29.873], [1.911, 8.224, 29.875], [1.923, 9.556, 27.928], [3.854, 10.9, 24.078], [3.864, 1.346, 25.999], [5.791, 2.712, 26.0], [5.797, 4.075, 24.086], [3.858, 10.894, 27.913], [3.835, 1.332, 29.874], [5.811, 2.741, 29.874], [5.774, 4.094, 27.905], [3.876, 5.46, 24.081], [3.836, 6.83, 26.024], [5.791, 8.205, 26.004], [5.794, 9.577, 24.039], [3.853, 5.44, 27.912], [3.863, 6.846, 29.849], [5.81, 8.231, 29.872], [5.798, 9.581, 27.954]]}, "superlattice_after_relaxing": {"cell_A": [[7.72, 0.0, 0.0], [0.0, 10.918, 0.0], [0.0, 0.0, 30.848]], "symbols": ["Si", "Si", "Si", "Si", "Si", "Si", "Si", "Si", "Si", "Si", "Si", "Si", "Si", "Si", "Si", "Si", "Si", "Si", "Si", "Si", "Si", "Si", "Si", "Si", "Si", "Si", "Si", "Si", "Si", "Si", "Si", "Si", "Si", "Si", "Si", "Si", "Si", "Si", "Si", "Si", "Si", "Si", "Si", "Si", "Si", "Si", "Si", "Si", "Si", "Si", "Si", "Si", "Si", "Si", "Si", "Si", "Si", "Si", "Si", "Si", "Si", "Si", "Si", "Si", "Si", "Si", "Si", "Ge", "Si", "Si", "Si", "Si", "Ge", "Si", "Si", "Si", "Ge", "Si", "Si", "Si", "Si", "Si", "Si", "Si", "Si", "Ge", "Ge", "Si", "Ge", "Si", "Ge", "Si", "Si", "Ge", "Si", "Si", "Si", "Si", "Si", "Ge", "Si", "Si", "Si", "Si", "Ge", "Si", "Si", "Si", "Ge", "Si", "Si", "Si", "Si", "Si", "Si", "Si", "Si", "Ge", "Ge", "Si", "Ge", "Si", "Ge", "Si", "Si", "Ge", "Si", "Si"], "positions_A": [[0.004, 10.921, 0.95], [0.001, 1.368, 2.869], [1.928, 2.727, 2.868], [1.922, 4.102, 0.956], [-0.0, 10.916, 4.785], [0.0, 1.367, 6.702], [1.93, 2.726, 6.7], [1.931, 4.097, 4.785], [0.0, 10.917, 8.62], [0.001, 1.373, 10.535], [1.93, 2.733, 10.529], [1.93, 4.098, 8.612], [-0.002, 10.912, 12.444], [-0.003, 1.352, 14.366], [1.93, 2.693, 14.332], [1.93, 4.1, 12.447], [0.003, 5.477, 0.965], [0.001, 6.83, 2.885], [1.928, 8.185, 2.876], [1.924, 9.55, 0.958], [-0.0, 5.454, 4.792], [0.0, 6.828, 6.701], [1.93, 8.189, 6.703], [1.931, 9.56, 4.787], [0.001, 5.457, 8.613], [0.001, 6.824, 10.527], [1.93, 8.184, 10.535], [1.93, 9.557, 8.621], [-0.001, 5.46, 12.444], [-0.003, 6.851, 14.339], [1.93, 8.199, 14.37], [1.93, 9.559, 12.448], [3.857, 10.89, 0.983], [3.86, 1.37, 2.874], [5.793, 2.728, 2.874], [5.798, 4.121, 0.979], [3.861, 10.92, 4.79], [3.86, 1.368, 6.707], [5.79, 2.727, 6.707], [5.79, 4.096, 4.792], [3.86, 10.917, 8.621], [3.86, 1.373, 10.534], [5.79, 2.732, 10.538], [5.791, 4.098, 8.62], [3.863, 10.913, 12.441], [3.863, 1.355, 14.359], [5.791, 2.716, 14.368], [5.791, 4.098, 12.458], [3.856, 5.447, 0.979], [3.859, 6.83, 2.878], [5.793, 8.186, 2.873], [5.797, 9.556, 0.959], [3.861, 5.457, 4.79], [3.86, 6.829, 6.703], [5.79, 8.188, 6.7], [5.789, 9.559, 4.786], [3.86, 5.456, 8.615], [3.86, 6.823, 10.529], [5.79, 8.181, 10.526], [5.79, 9.557, 8.616], [3.861, 5.459, 12.448], [3.864, 6.852, 14.343], [5.791, 8.208, 14.355], [5.79, 9.558, 12.433], [0.004, 0.002, 16.302], [7.716, 1.351, 18.243], [1.932, 2.687, 18.265], [1.931, 4.038, 16.298], [0.004, 0.002, 20.171], [0.023, 1.338, 22.107], [1.908, 2.715, 22.088], [1.945, 4.067, 20.171], [7.698, 5.469, 16.287], [0.023, 6.849, 18.224], [1.932, 8.201, 18.232], [1.933, 9.557, 16.301], [0.007, 5.471, 20.164], [7.717, 6.866, 22.11], [1.909, 8.223, 22.11], [1.922, 9.551, 20.163], [3.856, 10.924, 16.29], [3.864, 1.342, 18.235], [5.788, 2.71, 18.234], [5.789, 4.05, 16.302], [3.857, 10.889, 20.146], [3.834, 1.33, 22.107], [5.812, 2.74, 22.105], [5.774, 4.095, 20.136], [3.882, 5.472, 16.293], [3.837, 6.826, 18.253], [5.788, 8.207, 18.239], [5.787, 9.577, 16.273], [3.852, 5.439, 20.145], [3.863, 6.845, 22.083], [5.811, 8.23, 22.11], [5.799, 9.579, 20.192], [0.008, 0.006, 24.057], [7.716, 1.346, 26.002], [1.929, 2.681, 26.029], [1.921, 4.041, 24.065], [0.006, 0.006, 27.937], [0.026, 1.355, 29.867], [1.91, 2.749, 29.879], [1.946, 4.063, 27.934], [7.701, 5.49, 24.064], [0.024, 6.855, 26.007], [1.929, 8.204, 25.998], [1.926, 9.55, 24.062], [0.007, 5.465, 27.937], [7.721, 6.845, 29.897], [1.911, 8.212, 29.867], [1.923, 9.553, 27.928], [3.853, 10.898, 24.076], [3.864, 1.339, 25.999], [5.791, 2.706, 25.995], [5.797, 4.072, 24.085], [3.855, 10.897, 27.92], [3.831, 1.343, 29.878], [5.811, 2.75, 29.867], [5.772, 4.093, 27.894], [3.877, 5.461, 24.084], [3.835, 6.834, 26.028], [5.79, 8.212, 26.011], [5.794, 9.576, 24.04], [3.851, 5.437, 27.912], [3.86, 6.82, 29.868], [5.81, 8.211, 29.879], [5.798, 9.58, 27.97]]}, "run_times": ["r²SCAN+rVV10 relaxation of a strained layer in VASP, 2 runs (4 to 32 atoms): 62 to 1,000 s each on 16 vCPUs (AMD EPYC).", "r²SCAN and HSE06 levels of a strained layer in VASP, 2 runs (4 to 32 atoms): 30 to 1,375 s each on 16 vCPUs (AMD EPYC).", "r²SCAN levels of a strained layer, without and with spin–orbit coupling, in VASP, 2 runs (4 to 32 atoms): 24 to 437 s each on 16 vCPUs (AMD EPYC).", "r²SCAN relaxation of the superlattice in VASP (128 atoms): 657 s on 60 vCPUs (AMD EPYC)."]}